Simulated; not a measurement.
{"property": "core-level binding energies and their shifts (XPS)", "surface": "bare α-Al₂O₃(0001)", "species": "AcOH (acetic acid), adsorbed whole. 1 of its O is bonded to 1 Al of the surface.", "structure_from": "r²SCAN+rVV10 in our DFT code relaxed it, after a search with a learned potential. It's the lowest structure found in which the adsorbate stays whole, but the search also met a lower product of a reaction. In that functional it lies at -1.71 eV from the clean slab and the free adsorbate.", "series": ["Core levels after adsorption of the carboxylic acids, RCOOH, on bare α-Al₂O₃(0001), changing the group R", "Core levels after adsorption of AcOH on bare oxides, changing the oxide", "Core levels after adsorption of AcOH on bare Al₂O₃, changing its form and face", "Core levels after adsorption of AcOH on α-Al₂O₃(0001), changing how the surface is ended"], "slab": "The slab was cut from the bulk crystal, with 4 Al–O₃–Al layers, of which the lowest is held. Its back is bare and relaxed. Here its cell has 56 Al, 86 O, 2 C and 4 H in all, on 1.37 nm², which makes 0.73 of the added species per nm².", "definition": "A binding energy is the energy that takes one electron out of that atom's core shell, with the other electrons relaxed and the nuclei held, as in the main line of an X-ray photoelectron spectrum (XPS). It counts from the clean face's vacuum level, with the substrate's own lines held where they are on the clean face, as spectra are aligned in practice. A measured spectrum counts from the sample's Fermi level, and so lies several eV lower, so it's the distances between the lines here, the substrate's included, that compare with one. A shift is this line less the other, so that a positive one is a higher binding energy. Its initial-state part is the change in the depth of the shell's Kohn–Sham level without a hole, and its final-state part is the rest, which is negative where the hole is better screened. Satellites, multiplets and vibrations are left out.", "method": "Plane-wave PAW DFT in VASP 6.6.1, in r²SCAN, HSE06 and PBEsol, all on that one structure, with a cutoff of 450 eV, real-space projectors, Gaussian smearing of 0.05 eV, the Γ point, and the Coulomb kernel cut off across the vacuum. The PAW files are Al_GW, O, C and H. Each energy is the difference of two self-consistent total energies, with and without the hole (ΔSCF). The hole is spherical and has no spin, and the rest of the core is frozen. The runs have no spin. The electron leaves the slab. Our own classical correction turns the thin slab, with a hole in every cell, into a thick solid with one hole. It treats the hole as a charge in a layered dielectric (after Komsa and Pasquarello, Phys. Rev. Lett. 110, 095505, 2013), whose permittivity is the slab's own answer to a field in r²SCAN. With a hole the bands' fillings are held, with few or no empty bands, so VASP's warnings of too few bands and of their order are expected. The energy is minimised until a step gains under 3 meV, or for at most 16 steps (twice, if those still gain over 30), in PBEsol from the ground state's orbitals, and then in each other functional from the last one's. That aims at the state which grows out of the ground state, though where the hole pulls an empty level down, electrons can drift into it. Charges are Bader's, from critic2, and count the hole's own. They're only a rough guide to a shift, since a hole makes its atom's basin swell, and the border between two atoms of one element moves easily. So a species' gain of Bader electrons overstates what the hole draws from the slab, most of all where its atom is bonded to the surface. A bond here is a distance within about 0.4 Å of the sum of two covalent radii.", "scale": "The calculation gives only differences, so each functional is made to match one measured line of each element, which no shift depends on: O 1s at 539.9 eV in H2O gas (as given by Ozaki et al., 2016); C 1s at 290.84 eV in CH4 gas (as given by Wang and Chong, 2025); Al 2p3/2 at 72.7 eV from the Fermi level in aluminium (as given by Preobrajenski et al., 2021), with HSE06 made to match r²SCAN on AlCl3 gas instead. ", "known_errors": "Our lab check was on OH, water and small molecules on oxides, half of them on TiO₂. r²SCAN missed 14 measured shifts between two lines of one element in one sample by 0.30 eV on average, or 11% of their mean size (HSE06 by 0.31 eV and PBEsol by 0.29 eV), and by 1.1 at most, and had the right sign in 14 of the 14 of 0.2 eV or more. It missed 4 distances between lines of unlike elements by 0.34 eV on average, or 0.16% (HSE06 by 0.26 eV and PBEsol by 0.53 eV), and by 0.5 at most. That met our own marks. The scale of Al is set in a metallic crystal, and carries over to other materials less well. On such scales r²SCAN's binding energies of gases were off from measurements by -0.1 to +0.1 eV for Sn, -1.2 to -0.3 eV for Ti, -1.1 to -0.3 eV for Cr, +0.3 to +0.4 eV for Fe and +0.2 to +0.9 eV for Co (at most 0.3%), and no other element was tested. A distance between such a line and another element's has that error too, and shifts between like compounds should be surer. On the molecules by which we chose the PAW files, r²SCAN's shifts differed on average from those of all-electron PySCF, whose whole core relaxes, by 0.03 eV for O (2%; 8 molecules; 0.05 eV in the final-state part alone), 0.05 eV for C (1%; 10 molecules; 0.03 eV in the final-state part alone) and 0.15 eV for Al (6%; 6 molecules; 0.09 eV in the final-state part alone). In tests on a few insulators and semiconductors, a line moved by 0.03 eV on average and 0.16 at most with the holes twice as far apart, at the same coverage (21 holes, in PBEsol); by 0.03 eV on average and 0.10 at most with a thicker slab (9 holes, in PBEsol); by 0.01 eV on average and 0.08 at most with a finer k-mesh (15 holes, in PBEsol); by 0.03 eV on average and 0.13 at most with a cutoff of 600 eV and exact projectors (9 holes, in r²SCAN). Between our thin slabs of one compound, the distance of the substrate's own lines from each other varies by up to about 0.4 eV (0.7 in SrTiO₃). No shift of a surface species from a free molecule was checked against measurements, and such a one also has the error of the face's vacuum level. The lines are for this coverage, and include the field of the species in the other cells. In three PBEsol tests outside metals, a quarter of the coverage moved a line by 0.14 to 0.37 eV, or 14 to 27% of the species' change to the vacuum level. A line also depends on its structure: bonds 0.02 Å shorter moved one molecule's Hf 4f by 0.22 eV.", "substrate": {"about": "Its own lines are of a hole on one atom near the clean slab's middle, which is only 3 Å under its outermost atoms, moved by their initial-state shifts to the mean of that element's atoms there.", "binding_energy_eV": {"Al 2p3/2": {"r²SCAN": 78.69, "HSE06": 78.57, "PBEsol": 78.47}, "O 1s": {"r²SCAN": 535.34, "HSE06": 535.24, "PBEsol": 535.46}}, "electronic_permittivity_in_the_slab's_middle_in_r²SCAN": 3.2, "change_of_the_vacuum_level_from_the_clean_face's_in_r²SCAN_eV": -0.75}, "lines": [{"line": "O 1s", "atom": "O1", "which_is": "O in AcOH, bonded to C, and to Al of the surface", "atoms_like_it_with_itself": 1, "bond_lengths_ang": {"C": [1.24], "surface Al": [1.87]}, "height_over_the_clean_face's_outermost_heavy_atom_ang": 2.2, "doubt": "Its energy was slow to settle, probably as electrons drifted into a level that the hole pulls down. So every functional's value may include some or all of that transfer, and a measured line may be split, or lie higher. ", "binding_energy_eV": {"r²SCAN": 539.24, "HSE06": 539.33, "PBEsol": 539.24}, "shifts": [{"from": "the substrate's own line", "eV": {"r²SCAN": 3.91, "HSE06": 4.1, "PBEsol": 3.78}, "initial-state_part_in_r²SCAN_eV": 3.2, "final-state_part_in_r²SCAN_eV": 0.71}, {"from": "free AcOH's O bonded to C", "eV": {"r²SCAN": 1.06, "HSE06": 1.14, "PBEsol": 0.98}, "initial-state_part_in_r²SCAN_eV": 2.32, "final-state_part_in_r²SCAN_eV": -1.26}], "in_r²SCAN": {"bader_charge_without_and_with_the_hole_e": [-1.32, -0.76], "species'_gain_of_bader_electrons_with_the_hole": 0.23, "correction_for_the_hole's_images_already_included_eV": 2.46}}, {"line": "C 1s", "atom": "C2", "which_is": "C in AcOH, bonded to 2 O and C", "atoms_like_it_with_itself": 1, "bond_lengths_ang": {"O": [1.24, 1.32], "C": [1.47]}, "height_over_the_clean_face's_outermost_heavy_atom_ang": 3.0, "binding_energy_eV": {"r²SCAN": null, "HSE06": null, "PBEsol": null}}, {"line": "O 1s", "atom": "O3", "which_is": "O in AcOH, bonded to H and C", "atoms_like_it_with_itself": 1, "bond_lengths_ang": {"H": [0.97], "C": [1.32]}, "height_over_the_clean_face's_outermost_heavy_atom_ang": 4.3, "doubt": "Its energy was slow to settle, probably as electrons drifted into a level that the hole pulls down. So every functional's value may include some or all of that transfer, and a measured line may be split, or lie higher. ", "binding_energy_eV": {"r²SCAN": 540.92, "HSE06": 541.08, "PBEsol": 540.85}, "shifts": [{"from": "the substrate's own line", "eV": {"r²SCAN": 5.59, "HSE06": 5.85, "PBEsol": 5.39}, "initial-state_part_in_r²SCAN_eV": 4.38, "final-state_part_in_r²SCAN_eV": 1.21}, {"from": "free AcOH's O bonded to H and C", "eV": {"r²SCAN": 0.79, "HSE06": 0.94, "PBEsol": 0.71}, "initial-state_part_in_r²SCAN_eV": 1.89, "final-state_part_in_r²SCAN_eV": -1.1}], "in_r²SCAN": {"bader_charge_without_and_with_the_hole_e": [-1.19, -0.71], "species'_gain_of_bader_electrons_with_the_hole": 0.25, "correction_for_the_hole's_images_already_included_eV": 2.63}}, {"line": "C 1s", "atom": "C4", "which_is": "C in AcOH, bonded to 3 H and C", "atoms_like_it_with_itself": 1, "bond_lengths_ang": {"H": [1.09, 1.09, 1.1], "C": [1.47]}, "height_over_the_clean_face's_outermost_heavy_atom_ang": 2.6, "binding_energy_eV": {"r²SCAN": 291.21, "HSE06": 291.26, "PBEsol": 291.13}, "shifts": [{"from": "free AcOH's C bonded to 3 H and C", "eV": {"r²SCAN": -0.36, "HSE06": -0.35, "PBEsol": -0.43}, "initial-state_part_in_r²SCAN_eV": 0.7, "final-state_part_in_r²SCAN_eV": -1.06}], "in_r²SCAN": {"bader_charge_without_and_with_the_hole_e": [0.05, -1.14], "species'_gain_of_bader_electrons_with_the_hole": 0.11, "correction_for_the_hole's_images_already_included_eV": 2.57}}, {"line": "Al 2p3/2", "atom": "Al5", "which_is": "surface Al bonded to 3 O, and to O of the species", "atoms_like_it_with_itself": 1, "bond_lengths_ang": {"O": [1.72, 1.72, 1.72], "species O": [1.87]}, "height_over_the_clean_face's_outermost_heavy_atom_ang": 0.3, "binding_energy_eV": {"r²SCAN": 78.53, "HSE06": 78.48, "PBEsol": 78.44}, "shifts": [{"from": "the substrate's own line", "eV": {"r²SCAN": -0.16, "HSE06": -0.09, "PBEsol": -0.03}, "initial-state_part_in_r²SCAN_eV": -0.61, "final-state_part_in_r²SCAN_eV": 0.45}], "in_r²SCAN": {"bader_charge_without_and_with_the_hole_e": [2.48, 2.99], "correction_for_the_hole's_images_already_included_eV": 2.26}}], "agreement_of_the_functionals": {"shifts_whose_sign_they_agree_on": 5, "shifts_whose_sign_they_disagree_on": 0, "other_shifts_within_0.1_eV_of_zero_in_one_or_more": 1, "their_mean_span": "0.23 eV, or 12% of the shifts' mean size"}, "clean_face's_top_atoms'_binding_energies_in_r²SCAN_eV": ["Al bonded to 3 O, 0.0 Å deep: 79.04", "O bonded to 3 Al, 0.1 Å deep: 535.48", "Al bonded to 6 O, 1.0 Å deep: 78.19", "Al bonded to 6 O, 1.3 Å deep: 78.65"], "structure": {"about": "In Å, with z along the outward normal. The atoms with lines are numbered, and the rest of the species and the slab's nearest atoms follow.", "cell_ang": [[12.576, 0.0, 0.0], [-6.288, 10.891, 0.0], [0.0, 0.0, 22.0]], "atoms": ["O1 0.00 0.00 0.00", "C2 -0.05 0.95 0.79", "O3 0.11 0.70 2.08", "C4 -0.27 2.37 0.45", "Al5 -0.03 -0.09 -1.87", "H -1.23 2.46 -0.06", "H 0.47 2.67 -0.31", "H -0.22 2.99 1.33", "H 0.25 -0.26 2.18", "O 1.51 -0.67 -2.36", "O -0.29 1.53 -2.38", "O -1.30 -1.13 -2.35", "O 0.65 3.98 -2.33", "O -2.22 3.49 -2.33", "O 2.26 1.95 -2.31", "Al -0.92 -2.65 -3.20", "Al 2.64 0.43 -3.19", "Al -1.81 1.96 -3.20", "O -2.94 0.88 -2.31", "O 0.59 -3.09 -2.33", "O 0.19 -1.72 -4.50", "O -1.56 0.55 -4.51", "O 1.28 0.92 -4.51", "Al 1.75 -2.14 -3.47", "Al -2.70 -0.60 -3.47", "Al 0.87 2.48 -3.48", "Al -0.93 4.59 -2.45", "Al -0.03 -0.09 -5.34"]}, "run_times": ["the ground state of a slab in VASP, in PBEsol and then r²SCAN and then HSE06, with its answer to a field (148 atoms): 1,369 s on 16 vCPUs (Intel Xeon).", "a core hole of a slab in VASP, in PBEsol and then r²SCAN and then HSE06, 5 runs (148 atoms): 784 to 2,817 s each on 16 vCPUs (AMD EPYC, Intel Xeon)."]}